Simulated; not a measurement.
{"formula": "ThTi2O6", "space_group": "C2/m", "property": "elastic stiffness", "method": {"name": "r²SCAN, from the stresses under strains of about 1% with the atoms relaxed, at 0 K", "program": "dft", "known_error": "In our tests of r²SCAN on semiconductors and insulators without moments, the bulk modulus was typically 6% from the measured one (167 crystals), and the shear modulus 4%, mostly too high (57)."}, "notes": ["The constants are the independent ones, in Voigt's notation, with x along a and y in the plane of a and b.", "The first three moduli are a polycrystal's, as Hill's means of Reuss's and Voigt's bounds, and they give the sound speeds and the Debye temperature. The hydrostatic bulk modulus is a single crystal's, in the limit of zero pressure. The minimum conductivity is Cahill's estimate of what vibrations alone would carry in the same solid fully disordered, at high temperature, and isn't the crystal's.", "An elastically stable crystal can still have unstable vibrations.", "The values leave out spin–orbit coupling.", "The remaining notes are on the crystal's structure and ground state.", "In a wide-gap oxide of Ti, V, Nb, Ta, Mo or W, the gap in r²SCAN is typically 0 to 15% below the measured edge of absorption, by our tests."], "structure": {"cell": {"a": 9.852, "b": 3.823, "c": 7.05, "beta": 119.07}, "sites": [["Th", "2a", 0, 0, 0], ["Ti", "4i", 0.1765, 0, 0.6062], ["O", "4i", 0.0237, 0, 0.6879], ["O", "4i", 0.2791, 0, 0.4056], ["O", "4i", 0.3439, 0, 0.8899]], "relaxed_in": "r²SCAN", "starting_structure": "a measured one from the Crystallography Open Database"}, "values": {"bulk_modulus_GPa": 161, "shear_modulus_GPa": 69.2, "young_modulus_GPa": 182, "poisson_ratio": 0.31, "elastically_stable": true, "elastic_constants_GPa": {"C11": 244, "C12": 106, "C13": 123, "C22": 311, "C23": 106, "C33": 235, "C44": 93.7, "C55": 83.9, "C66": 47.8, "C15": 23.4, "C25": -3.8, "C35": -29.6, "C46": 19.9}, "density_g_per_cm3": 6.06, "hydrostatic_bulk_modulus_GPa": 161, "bulk_modulus_bounds_GPa": [161, 162], "shear_modulus_bounds_GPa": [63.0, 75.4], "universal_anisotropy_index": 1.0, "bulk_over_shear_modulus": 2.33, "young_moduli_along_x_y_z_GPa": [153, 249, 145], "linear_compressibilities_along_x_y_z_per_TPa": [2.12, 1.67, 2.44], "longitudinal_sound_speed_km_per_s": 6.47, "transverse_sound_speed_km_per_s": 3.38, "mean_sound_speed_km_per_s": 3.78, "debye_temperature_K": 480, "minimum_lattice_thermal_conductivity_W_per_m_K": 1.3}, "measured": ["Measured: density 6.08 g/cm³ (β, brannerite, single crystal, from lattice constants, X-ray).", "Measured: density 6.08 g/cm³ (synthetic, solid-state reaction at 1610 C, X-ray diffraction)."], "ground_state": {"method": "r²SCAN", "program": "dft", "energy_above_hull_meV_per_atom": 0, "magnetic_order": "none"}, "run_times": {"this_property": ["r²SCAN relaxation in a fixed cell for the elastic constants, 9 runs (9 atoms, 180 k-points): from 8 s (3 steps) to 13 s (5 steps) on 16 vCPUs (AMD EPYC), summing to 1.7 min."]}}